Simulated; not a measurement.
{"formula": "CeBiOS2", "space_group": "P4/nmm", "property": "magnetic moments under pressure", "method": {"name": "r²SCAN+rVV10, from cells of slightly less and more volume with the shape and atoms relaxed, at 0 K", "program": "dft", "known_error": "In our tests of r²SCAN on three strongly magnetic metals, the net moment's fall with pressure was within 12% of the measured one in two of them, but three times too small in YFe₂, and in 29 crystals whose d ln m/d ln V was 1 or more, another meta-GGA found no magnetic order in half, and typically differed by a factor of two in the rest."}, "notes": ["Its molecules, chains or layers are only weakly bound to one another, so the modulus, and any slope per GPa, is rough.", "The values leave out spin–orbit coupling.", "The remaining notes are on the crystal's structure and ground state.", "r²SCAN leaves the 4f electron of trivalent Ce at the Fermi level, which can make an insulator a metal. A partly filled 4f shell has several states in r²SCAN, and a calculation can end in one that is up to 0.1 eV per atom above the lowest.", "r²SCAN+rVV10 can give a metal moments that are too large, or that the real one lacks, and can choose the wrong order."], "caution": "Some of these results are doubtful; see the notes after them.", "values": {"log_moment_slope_with_log_volume": 0.67, "hydrostatic_bulk_modulus_GPa": 63.7}, "structure": {"origin_choice": 2, "cell": {"a": 3.995, "c": 13.593}, "sites": [["Ce", "2c", 0.25, 0.25, 0.0911], ["Bi", "2c", 0.25, 0.25, 0.6253], ["O", "2a", 0.75, 0.25, 0], ["S", "2c", 0.25, 0.25, 0.3855], ["S", "2c", 0.25, 0.25, 0.813]], "relaxed_in": "r²SCAN+rVV10", "starting_structure": "a calculated one from the Materials Project"}, "ground_state": {"method": "r²SCAN+rVV10", "program": "dft", "energy_above_hull_meV_per_atom": 6, "magnetic_order": "ferromagnetic", "kind_of_order_is_decided_in_this_method": false}, "notes_on_the_results": {"notes": ["With 2% less and more volume (steps of 0.02 in ln V), and the shape and atoms relaxed, in the same magnetic order, the pressure changes by +1.34 and −1.21 GPa, which is a bulk modulus of 63.7 GPa. Each 1% of volume changes a by 0.19% and c by 0.62%.", "The integral of the spin density's size, which is 0.18 μB per atom, changes by −1.30% when squeezed and by +1.36% when stretched, so d ln m/d ln V is 0.67. The net moment changes by −0.011 and +0.012 μB per formula unit.", "Its elastic constants didn't settle whether the structure is mechanically stable, and these results are for it with its symmetry kept.", "The remaining notes are on the crystal's structure and ground state.", "The magnetic order is undecided, since the lowest states are too close to rank with confidence.", "A distortion to a lower symmetry strains the crystal by up to 0.4%, which is averaged out in the structure that is given."]}, "run_times": {"this_property": ["r²SCAN+rVV10 relaxation in a fixed cell, 9 runs (20 atoms, 200 k-points, spin-polarised): from 7.9 min (5 steps) to 16 min (4 steps) on 16 vCPUs (AMD EPYC), summing to 1.7 h."]}}